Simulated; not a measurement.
{"formula": "Na4PdU3N8", "space_group": "C2/m", "property": "spin–orbit splittings at the band edges", "method": {"name": "r²SCAN with spin–orbit coupling", "program": "dft", "known_error": "In our tests on 11 semiconductors with no atom heavier than tellurium, r²SCAN's split-off energies were typically 5% under the measured ones (in Carrier and Wei, arXiv:cond-mat/0403409), while its gaps are usually too narrow, and its spin splittings have had only one test against measurement (Sakano et al., arXiv:1205.3005)."}, "notes": ["The bands, and so the gap, were made self-consistent with spin–orbit coupling, with no atom moved.", "The crystal has an inversion, which with time reversal keeps every level twofold, so no band's spins are split.", "Coordinates of k are in the reciprocal axes of the conventional cell.", "The remaining notes are on the crystal's structure and ground state.", "One of its competing phases is an azide, and r²SCAN makes azides too stable beside N₂. So an azide can seem stable though the real one would release energy by giving off N₂.", "In our tests against measurement, r²SCAN bound U₂N₃ too strongly, by 0.12 to 0.15 eV per atom, though it had UN's formation energy right.", "With spin–orbit coupling a gap in r²SCAN is usually too narrow, so it needn't be nearer the real one than the gap without."], "structure": {"cell": {"a": 12.425, "b": 6.549, "c": 6.656, "beta": 122.55}, "sites": [["Na", "2a", 0, 0, 0], ["Na", "2b", 0, 0.5, 0], ["Na", "4e", 0.25, 0.25, 0], ["Pd", "2c", 0, 0, 0.5], ["U", "2d", 0, 0.5, 0.5], ["U", "4f", 0.25, 0.25, 0.5], ["N", "4i", 0.2707, 0, 0.3056], ["N", "4i", 0.2772, 0, 0.7172], ["N", "8j", 0.0316, 0.256, 0.3282]], "relaxed_in": "r²SCAN", "starting_structure": "a calculated one from the Alexandria database"}, "values": {"r²SCAN_gap_without_the_coupling_eV": 0.75, "r²SCAN_gap_with_the_coupling_eV": 0.63, "valence_top_at": "near k = (0, 0.33, 0.5)", "conduction_bottom_at": "zone-boundary point k = (0, 0, 0.5)", "valence_spin_splitting_meV": 0, "valence_spin_splitting_coefficient_α_eV_Å": 0, "conduction_spin_splitting_meV": 0, "conduction_spin_splitting_coefficient_α_eV_Å": 0}, "ground_state": {"method": "r²SCAN", "program": "dft", "energy_above_hull_meV_per_atom": 68, "magnetic_order": "none"}, "notes_on_the_results": {"notes": ["Without the coupling, neither edge is a threefold level that lies clear of the other bands, so no split-off energy is given.", "The remaining notes are on the crystal's structure and ground state.", "At its size, the gap in r²SCAN is typically 20 to 40% too narrow, by our tests, and can be under half the real one."]}, "run_times": {"this_property": ["r²SCAN+SOC single point with band energies (16 atoms, 4×4×4 k-mesh, with a search for the band edges over many further k-points): 24 s on 16 vCPUs (Intel Xeon)."]}}